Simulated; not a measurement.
{"formula": "CuScSnSe3", "space_group": "Cmcm", "property": "effective masses", "method": {"name": "r²SCAN without spin–orbit coupling or phonons, as the bare bands' conductivity masses, averaged over each edge's carriers at 300 K", "program": "The DFT code and BoltzTraP2 26.3.1", "known_error": "In our tests against HSE06 with spin–orbit coupling, r²SCAN's mean masses were 8% off for the electrons of 12 semiconductors and 13% off for the holes of nine, which were mostly too light."}, "notes": ["A carrier's mass is the harmonic mean over directions.", "The distance to the next band is the least at one k-point, among the states within 0.1 eV of the edge.", "Spin–orbit coupling on its heavy atoms can change the masses markedly.", "Coordinates of k are in the reciprocal axes of the conventional cell.", "The remaining notes are on the crystal's structure and ground state.", "r²SCAN puts Cu's and Ag's filled d levels too high, so such a compound's gap is typically 0.6 to 1.1 eV too narrow, and can close."], "structure": {"cell": {"a": 3.914, "b": 13.302, "c": 10.116}, "sites": [["Cu", "4c", 0, 0.4699, 0.25], ["Sc", "4a", 0, 0, 0], ["Sn", "4c", 0, 0.7604, 0.25], ["Se", "4c", 0, 0.0805, 0.25], ["Se", "8f", 0, 0.3625, 0.0583]], "relaxed_in": "r²SCAN", "starting_structure": "a calculated one from the Open Quantum Materials Database"}, "values": {"electron_mass_mₑ": 0.58, "electron_masses_by_direction_mₑ": {"along a": 0.47, "along b": 0.55, "along c": 0.81}, "electron_density_of_states_mass_mₑ": 1.7, "effective_density_of_conduction_states_at_300_K_per_cm3": 5.5e+19, "conduction_bottom_at": "near k = (0.37, 1, 0)", "distance_to_the_next_conduction_band_eV": 0.31, "hole_mass_mₑ": 0.98, "hole_masses_by_direction_mₑ": {"along a": 0.61, "along b": 1.0, "along c": 2.3}, "hole_density_of_states_mass_mₑ": 2.7, "effective_density_of_valence_states_at_300_K_per_cm3": 1.1e+20, "valence_top_at": "Γ", "distance_to_the_next_valence_band_eV": 0.0}, "ground_state": {"method": "r²SCAN", "program": "dft", "energy_above_hull_meV_per_atom": 50, "magnetic_order": "none"}, "run_times": {"this_property": ["r²SCAN single point with band energies, 2 runs (12 atoms, 96 k-points): 21 s (bands at 1 k-point) and 29 s (bands at 50 k-points) on 4 vCPUs (Intel Xeon).", "r²SCAN single point with band energies, 5 runs (12 atoms, 96 k-points): from 19 s (bands at 249 k-points) to 52 s (bands at 320 k-points) on 16 vCPUs (Intel Xeon), summing to 2.9 min.", "BoltzTraP2, band interpolation and Boltzmann transport (12 atoms, 6 bands, 771 irreducible k-points): 22 s on 4 vCPUs (Intel Xeon).", "Together these used 51 vCPU-minutes."]}}